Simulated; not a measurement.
{"formula": "Y2Pt9In", "space_group": "P4/mmm", "property": "relaxed structure and formation energy", "method": {"name": "r²SCAN", "program": "our DFT code", "known_error": "On alloys and other crystals with few anions or none in our tests, it missed measured formation enthalpies by 0.05 eV per atom and volumes by 1.5% on average. Its competing phases and elements may have used any of our builds. Put on one zero, their energies agreed within 0.13 meV per atom in nine of ten, but about one magnetic run in fifty ended in another state."}, "notes": ["A learned potential took the relaxation's first steps, and DFT finished it. No distortion of lower symmetry was looked for, except any that an order of spins or orbitals brings, so the crystal may be unstable against one.", "The values with spin–orbit coupling rest on a further run, with no atom moved. All the others leave it out. In our tests on six compounds, our DFT code and VASP differed by 0.01 eV per atom on average in the coupling's effect on the formation energy.", "The hull is built from a list of measured and predicted phases of these elements, in the same method. Most of those were relaxed by a learned potential and then loosely by DFT, which in a few left the potential's cell as it was.", "In our tests the cohesive energies of 22 transition metals missed by 0.4 eV per atom on average, and a compound carries its elements' errors in proportion.", "The states at the Fermi level are averaged over about 0.1 eV.", "A label such as Pt1 counts that element's sites, in the structure's order.", "The formation energy is relative to hcp Y (ferromagnetic in r²SCAN, unlike the real metal; the moments lower that metal by about 40 meV per Y atom), fcc Pt and tetragonal In.", "Our list of phases has no other structure of this formula, so none was compared."], "values": {"formation_energy_eV_per_atom": -0.849, "energy_above_hull_meV_per_atom": 4, "cohesive_energy_eV_per_atom": 6.0, "band_gap_eV": 0.0, "states_at_fermi_level_per_eV_per_atom": 0.73, "unenhanced_sommerfeld_coefficient_mJ_per_K2_per_mol_of_atoms": 1.73, "density_g_per_cm3": 16.82, "volume_Å3_per_atom": 16.86, "magnetic_order": "none", "formation_energy_with_spin_orbit_eV_per_atom": -0.805, "band_gap_with_spin_orbit_eV": 0.0, "states_at_fermi_level_with_spin_orbit_per_eV_per_atom": 0.75, "dimensions_of_bonding": 3, "is_polar": false, "nearest_neighbours_Å": {"Pt–In": 2.83, "Pt–Pt": 2.83, "Y–Pt": 2.88}, "neighbours": {"Y": "12 Pt (4 at 2.88 and 8 at 2.90 Å) [cuboctahedron]", "Pt1": "8 Pt at 2.83 Å and 4 In at 2.88 Å [cuboctahedron]", "Pt2": "8 Pt (4 at 2.88 and 4 at 2.90 Å) and 4 Y at 2.90 Å [cuboctahedron]", "Pt3": "4 Y at 2.88 Å and 8 Pt (4 at 2.89 and 4 at 2.90 Å) [cuboctahedron]", "Pt4": "8 Pt (2 at 2.83, 4 at 2.88 and 2 at 2.89 Å), 2 In at 2.83 Å and 2 Y at 2.90 Å [cuboctahedron]", "In": "12 Pt (8 at 2.83 and 4 at 2.88 Å) [cuboctahedron]"}, "lowest_mixture_of_other_formulas": [{"formula": "YPt6In", "space_group": "P4/mmm", "share_of_atoms": 0.667, "formation_energy_eV_per_atom": -0.751, "structure_is_from": "Alexandria"}, {"formula": "YPt3", "space_group": "Pm-3m", "share_of_atoms": 0.333, "formation_energy_eV_per_atom": -1.057, "structure_is_from": "the Materials Project"}], "energy_above_that_mixture_meV_per_atom": 4}, "structure": {"cell": {"a": 4.076, "c": 12.174}, "sites": [["Y", "2g", 0, 0, 0.3311], ["Pt", "1c", 0.5, 0.5, 0], ["Pt", "2e", 0, 0.5, 0.5], ["Pt", "2h", 0.5, 0.5, 0.33], ["Pt", "4i", 0, 0.5, 0.1614], ["In", "1a", 0, 0, 0]], "relaxed_in": "r²SCAN", "before_relaxation": {"source": "a calculated one from the Alexandria database", "space_group": "P4/mmm", "cell": {"a": 4.109, "c": 12.268}, "sites": [["Y", "2g", 0, 0, 0.3316], ["Pt", "1c", 0.5, 0.5, 0], ["Pt", "2e", 0, 0.5, 0.5], ["Pt", "2h", 0.5, 0.5, 0.3304], ["Pt", "4i", 0, 0.5, 0.1619], ["In", "1a", 0, 0, 0]]}}, "notes_on_the_results": {"notes": ["The relaxed crystal is itself among the listed phases, one from Alexandria.", "No lower state came from starting with parallel or opposed spins."]}, "run_times": {"relaxation_and_ground_state": ["The learned potential PET-MAD, first guess at the structure, which DFT may not use (12 atoms): 11 s on 4 vCPUs (Intel Xeon).", "Our DFT code, r²SCAN single point, 14 runs (12 atoms): from 11 s (144 k-points, light settings) to 40 s (144 k-points, spin-polarised, light settings) on 4 vCPUs (AMD EPYC), summing to 4.7 min.", "Our DFT code, r²SCAN relaxation (12 atoms, 243 k-points, 5 steps): 9 s on 16 vCPUs (AMD EPYC).", "Our DFT code, r²SCAN single point with band energies (12 atoms, 256 k-points, bands at 130 k-points): 12 s on 16 vCPUs (AMD EPYC).", "Our DFT code, r²SCAN single point with density of states (12 atoms, 147 k-points, 1,176-point k-mesh for the density of states): 12 s on 16 vCPUs (AMD EPYC).", "Our DFT code, r²SCAN+SOC single point with density of states (12 atoms, 147 k-points, 1,176-point k-mesh for the density of states): 31 s on 16 vCPUs (AMD EPYC).", "Together these used 37 vCPU-minutes."]}}